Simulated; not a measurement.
{"material": "amorphous SiO₂/largely crystalline HfO₂ with an oxide layer of 50% Ga and 50% In", "family": "dipole layers between amorphous silica and largely crystalline hafnia", "design": {"dopant": "Ga", "codopant": "In", "share": 50}, "added_cations_1e14_per_cm2": {"Ga": 3.63, "In": 3.63}, "method": "Learned potentials made this structure. NEP89 quenched the two films, and PET-MAD relaxed them, and then, with every mass set to 25 u, melted the middle of the stack at 5000 K, held it at 3200 K for 4.5 ps, cooled it to 1400 K in 9 ps and then to 100 K, and relaxed it. r²SCAN at 500 eV (PAW, Γ point, dipole correction) then relaxed it for up to 12 steps, towards 0.12 eV/Å. Atoms tagged 0 stayed where the potentials put them, and those tagged 2 moved as one body. The undoped stacks' and crystalline oxides' values were calculated beforehand in the DFT code, with the same PAW files. A threshold shift is the vacuum step of a blank, which is the same stack with a layer of HfO₂, less this stack's.", "check_against_measurements": "This method missed its check: for six elements, differences between mean shifts were 0.32 V off, where 0.25 was allowed and predicting no change gives 0.44. That supports a large change's direction, and not its size. The other quantities are unchecked. No measured shift was compared for Ga. No measured shift was compared for In.", "limits": "There is no silicon channel, gate metal or fixed charge, and the layer was put at the interface by hand. The potentials have no explicit long-range electrostatics. PET-MAD's energies favour large dipoles more than r²SCAN's do, so it probably exaggerates differences between layers. The slab's free faces can set its gap. The melt's height is fixed by an assumed volume for each oxide, which the added thickness mostly repeats.", "note": "This is one small glass. Its step scatters from glass to glass by 0.6 to 1.2 V, depending on the layer, so only the mean of many is a prediction. A state's shares are as the DFT code divides it among the atoms, and another division would give other shares.", "zero_of_the_shifts": "The blank only adds HfO₂ to HfO₂, which should shift nothing, yet its vacuum step lies 0.26 ± 0.05 V from that of the stack with no layer, for an unknown cause. So the zero of these shifts is unsure by about that much, and those from the blank were mostly more negative than the measured ones. This layer's mean shift is negative from the blank and positive from the stack with no layer, so the calculation doesn't show which way it moves a threshold.", "threshold_shift_of_all_cells_V": {"mean": -0.091, "standard_error": 0.069, "cells": 128, "mean_from_the_stack_with_no_layer": 0.173}, "r2SCAN": {"vacuum_step_hafnia_less_silica_eV": -1.285, "slab_gap_eV": 2.751, "highest_filled_state_shares": {"Si": 0.0, "O": 0.96, "Hf": 0.04, "In": 0.0, "Ga": 0.0}, "lowest_empty_state_shares": {"Si": 0.02, "O": 0.55, "Hf": 0.07, "In": 0.29, "Ga": 0.07}, "threshold_shift_V": -0.188, "largest_force_left_eV_per_angstrom": 0.099, "dopants": {"Ga": {"effective_coordination_number": 3.81, "oxygen_bond_angstrom": 1.849, "share_of_its_oxygens_on_Si": 0.2, "share_of_its_oxygens_on_Hf": 0.8}, "In": {"effective_coordination_number": 4.25, "oxygen_bond_angstrom": 2.108, "share_of_its_oxygens_on_Si": 0.41, "share_of_its_oxygens_on_Hf": 0.59}}, "Si_O_Si_bridges": 43, "oxygens_on_one_Si": 10, "O_O_bonds": 0}, "structure_from_the_learned_potentials": {"cell_angstrom": [10.5, 10.5, 29.0], "elements": "Si Si O O O O O Si O O Si O O O Si O O O Si O O Si Si O O O O Si O O O O Si O Si O Si O Si O O O O O Si O Si Si Si O O Si Si O O O O O O Si O O O O O Si O Si Si O Si O O O O Hf O Hf Hf Hf O O O O O O Hf Hf Hf O O O Hf Hf Hf O O O O O Hf O O O O Hf Hf O O Hf O Hf O O O Hf Hf O O O Hf Hf O O Hf O Hf Hf O Hf O Hf O O O O O O O O O O O O In O Ga O In O In O O O Ga O O Ga Ga In O O O O", "tags": "00011101010000001100100100011011000111101101111110000000010110110001011022212212211211211212211211212222111122221212121212111122212211111111222211111111111111111111", "positions_angstrom": [[7.484, 8.54, 6.316], [7.099, 0.85, 6.304], [1.597, 6.34, 5.974], [5.354, 0.542, 12.049], [5.45, 4.241, 12.149], [8.673, 8.017, 11.025], [4.735, 9.194, 8.982], [1.737, 9.262, 11.649], [6.748, 2.186, 5.438], [7.111, 2.372, 11.38], [2.865, 2.581, 6.441], [6.34, 3.605, 7.549], [8.898, 7.745, 6.363], [1.711, 3.65, 6.004], [1.023, 4.974, 6.615], [5.766, 0.5, 7.204], [3.857, 9.733, 16.467], [7.964, 4.844, 12.219], [5.43, 6.338, 6.08], [4.28, 2.982, 5.801], [3.279, 5.782, 12.159], [6.027, 9.98, 8.455], [9.657, 0.68, 8.135], [9.938, 4.63, 9.832], [5.428, 6.012, 7.695], [2.886, 7.628, 7.93], [1.308, 4.886, 8.217], [4.496, 5.338, 11.212], [1.386, 6.4, 10.417], [9.919, 5.189, 6.423], [6.556, 0.381, 9.678], [7.683, 5.832, 19.95], [6.574, 5.019, 8.331], [10.076, 2.051, 8.929], [5.82, 3.424, 6.008], [1.592, 3.118, 10.229], [6.76, 0.789, 11.22], [9.918, 2.873, 11.662], [1.773, 6.363, 11.985], [6.456, 7.503, 5.65], [3.751, 1.745, 10.437], [0.804, 5.292, 12.67], [7.07, 8.876, 7.864], [1.732, 7.892, 12.538], [6.926, 3.951, 11.348], [6.738, 4.533, 9.867], [7.491, 4.423, 16.407], [3.807, 1.107, 11.93], [9.195, 9.542, 10.85], [3.097, 2.569, 8.04], [2.08, 8.963, 5.844], [1.762, 10.338, 6.675], [2.645, 7.499, 6.326], [8.332, 1.097, 7.324], [2.472, 10.2, 8.118], [7.482, 9.965, 5.504], [10.321, 6.966, 8.374], [2.476, 8.835, 10.284], [4.007, 6.961, 5.636], [0.469, 5.766, 9.282], [2.683, 10.464, 12.252], [2.395, 1.121, 5.92], [9.357, 10.057, 9.294], [3.925, 4.378, 9.996], [0.201, 0.15, 7.004], [9.241, 6.435, 7.253], [7.943, 5.784, 7.944], [10.462, 3.084, 10.16], [3.154, 8.936, 8.852], [0.202, 9.754, 11.479], [3.077, 2.994, 9.615], [5.884, 4.93, 5.352], [5.673, 4.106, 21.632], [5.676, 7.606, 21.625], [8.201, 0.612, 21.826], [7.545, 7.444, 18.734], [8.198, 7.61, 21.823], [4.417, 0.606, 23.209], [0.801, 0.771, 19.452], [9.666, 4.108, 23.221], [2.947, 7.603, 21.816], [6.032, 1.911, 14.796], [2.467, 7.546, 17.937], [0.426, 0.619, 21.628], [1.542, 9.408, 20.077], [10.007, 4.043, 18.848], [4.418, 4.104, 23.214], [4.378, 0.438, 19.738], [4.392, 8.156, 17.68], [5.707, 2.358, 23.589], [7.894, 6.035, 16.666], [0.422, 4.106, 21.638], [9.667, 7.609, 23.21], [10.058, 6.532, 16.073], [1.468, 4.128, 18.787], [3.267, 2.352, 23.644], [7.518, 9.284, 19.658], [7.32, 3.776, 17.872], [0.458, 9.361, 23.572], [9.405, 5.793, 14.439], [1.835, 9.357, 22.105], [0.425, 7.605, 21.627], [2.951, 0.609, 21.818], [3.268, 9.354, 23.63], [5.603, 6.567, 18.546], [7.691, 0.655, 18.889], [8.283, 3.962, 19.617], [0.339, 0.338, 15.479], [8.517, 5.864, 23.642], [9.67, 0.61, 23.212], [5.678, 0.616, 21.63], [1.831, 2.356, 22.118], [1.558, 5.843, 19.866], [5.706, 9.357, 23.576], [3.15, 4.372, 14.746], [7.083, 5.858, 22.114], [9.802, 4.228, 13.231], [8.198, 4.109, 21.835], [3.038, 1.653, 15.633], [3.268, 5.859, 23.64], [0.938, 7.689, 19.235], [7.085, 9.361, 22.113], [5.651, 0.925, 18.255], [5.92, 4.507, 15.916], [2.024, 0.302, 16.687], [0.951, 1.999, 17.55], [4.416, 7.603, 23.204], [1.83, 5.853, 22.117], [8.52, 9.36, 23.641], [2.546, 5.83, 16.061], [0.457, 5.861, 23.588], [7.083, 2.36, 22.12], [1.284, 7.156, 15.39], [8.43, 0.634, 16.97], [9.447, 1.318, 19.383], [0.469, 3.015, 14.45], [9.618, 7.357, 18.33], [4.554, 9.11, 19.466], [4.35, 6.666, 16.245], [6.558, 8.444, 17.081], [8.519, 2.359, 23.648], [5.706, 5.858, 23.581], [0.459, 2.356, 23.591], [2.947, 4.105, 21.832], [7.25, 7.024, 12.083], [9.026, 8.33, 15.727], [7.256, 7.66, 15.556], [0.492, 9.725, 17.856], [5.084, 0.902, 16.191], [1.785, 2.48, 20.015], [9.9, 2.203, 16.168], [7.162, 2.291, 20.036], [3.316, 4.553, 17.724], [8.083, 10.467, 11.678], [9.677, 9.816, 16.508], [8.503, 3.569, 15.476], [5.514, 6.553, 10.989], [4.992, 5.252, 17.429], [2.259, 2.762, 14.37], [5.019, 3.543, 14.159], [6.604, 7.419, 13.949], [2.827, 0.631, 18.552], [3.49, 2.311, 13.015], [0.847, 5.114, 16.966]]}, "structure_after_r2SCAN": {"cell_angstrom": [10.5, 10.5, 29.0], "elements": "Si Si O O O O O Si O O Si O O O Si O O O Si O O Si Si O O O O Si O O O O Si O Si O Si O Si O O O O O Si O Si Si Si O O Si Si O O O O O O Si O O O O O Si O Si Si O Si O O O O Hf O Hf Hf Hf O O O O O O Hf Hf Hf O O O Hf Hf Hf O O O O O Hf O O O O Hf Hf O O Hf O Hf O O O Hf Hf O O O Hf Hf O O Hf O Hf Hf O Hf O Hf O O O O O O O O O O O O In O Ga O In O In O O O Ga O O Ga Ga In O O O O", "tags": "00011101010000001100100100011011000111101101111110000000010110110001011022212212211211211212211211212222111122221212121212111122212211111111222211111111111111111111", "positions_angstrom": [[7.484, 8.54, 6.316], [7.099, 0.85, 6.304], [1.597, 6.34, 5.974], [5.348, 0.408, 11.981], [5.471, 4.218, 12.094], [8.698, 7.969, 10.923], [4.735, 9.194, 8.982], [1.726, 9.191, 11.641], [6.748, 2.186, 5.438], [7.075, 2.302, 11.406], [2.865, 2.581, 6.441], [6.34, 3.605, 7.549], [8.898, 7.745, 6.363], [1.711, 3.65, 6.004], [1.023, 4.974, 6.615], [5.766, 0.5, 7.204], [3.981, 9.431, 16.126], [7.985, 4.775, 12.162], [5.43, 6.338, 6.08], [4.28, 2.982, 5.801], [3.302, 5.762, 12.121], [6.027, 9.98, 8.455], [9.657, 0.68, 8.135], [9.951, 4.612, 9.838], [5.428, 6.012, 7.695], [2.886, 7.628, 7.93], [1.308, 4.886, 8.217], [4.5, 5.292, 11.169], [1.379, 6.374, 10.418], [9.919, 5.189, 6.423], [6.597, 0.366, 9.66], [7.826, 5.444, 19.644], [6.574, 5.019, 8.331], [10.076, 2.051, 8.929], [5.82, 3.424, 6.008], [1.599, 3.072, 10.24], [6.771, 0.716, 11.216], [9.889, 2.797, 11.619], [1.774, 6.292, 11.983], [6.456, 7.503, 5.65], [3.739, 1.622, 10.348], [0.846, 5.179, 12.654], [7.07, 8.876, 7.864], [1.718, 7.827, 12.527], [6.936, 3.883, 11.314], [6.771, 4.47, 9.837], [7.579, 4.227, 16.162], [3.816, 0.986, 11.839], [9.207, 9.498, 10.816], [3.097, 2.569, 8.04], [2.08, 8.963, 5.844], [1.762, 10.338, 6.675], [2.645, 7.499, 6.326], [8.332, 1.097, 7.324], [2.472, 10.2, 8.118], [7.482, 9.965, 5.504], [10.321, 6.966, 8.374], [2.471, 8.792, 10.273], [4.007, 6.961, 5.636], [0.464, 5.758, 9.28], [2.684, 10.38, 12.238], [2.395, 1.121, 5.92], [9.372, 10.051, 9.28], [3.929, 4.3, 9.985], [0.201, 0.15, 7.004], [9.241, 6.435, 7.253], [7.943, 5.784, 7.944], [10.472, 3.065, 10.15], [3.154, 8.936, 8.852], [0.2, 9.697, 11.47], [3.077, 2.93, 9.616], [5.884, 4.93, 5.352], [5.831, 3.701, 21.3], [5.833, 7.202, 21.294], [8.358, 0.208, 21.494], [7.644, 7.085, 18.488], [8.355, 7.206, 21.491], [4.574, 0.201, 22.878], [0.94, 0.368, 19.127], [9.824, 3.704, 22.89], [3.104, 7.198, 21.485], [6.147, 1.722, 14.586], [2.619, 7.193, 17.679], [0.584, 0.214, 21.296], [1.67, 9.003, 19.744], [10.097, 3.588, 18.444], [4.576, 3.699, 22.883], [4.482, 0.137, 19.445], [4.533, 7.904, 17.412], [5.864, 1.953, 23.257], [7.953, 5.83, 16.501], [0.58, 3.702, 21.306], [9.824, 7.205, 22.878], [10.136, 6.369, 15.916], [1.586, 3.714, 18.453], [3.425, 1.947, 23.312], [7.637, 8.925, 19.411], [7.39, 3.496, 17.581], [0.616, 8.956, 23.24], [9.366, 5.735, 14.283], [1.992, 8.952, 21.773], [0.582, 7.2, 21.296], [3.108, 0.205, 21.487], [3.425, 8.949, 23.298], [5.711, 6.274, 18.297], [7.8, 0.267, 18.574], [8.406, 3.577, 19.293], [0.456, 0.166, 15.157], [8.674, 5.46, 23.311], [9.828, 0.206, 22.881], [5.835, 0.212, 21.298], [1.988, 1.952, 21.786], [1.678, 5.421, 19.576], [5.864, 8.953, 23.245], [3.219, 4.208, 14.613], [7.24, 5.454, 21.783], [9.808, 4.111, 13.2], [8.356, 3.705, 21.503], [3.182, 1.434, 15.398], [3.426, 5.454, 23.309], [1.074, 7.258, 18.992], [7.243, 8.956, 21.782], [5.764, 0.6, 17.967], [6.029, 4.334, 15.652], [2.151, 0.016, 16.34], [1.131, 1.732, 17.264], [4.573, 7.199, 22.873], [1.988, 5.449, 21.785], [8.677, 8.955, 23.309], [2.615, 5.686, 15.899], [0.614, 5.456, 23.257], [7.24, 1.956, 21.788], [1.341, 7.002, 15.215], [8.521, 0.42, 16.65], [9.582, 0.885, 19.041], [0.541, 2.887, 14.34], [9.752, 7.041, 18.091], [4.678, 8.809, 19.223], [4.48, 6.422, 16.0], [6.647, 8.236, 16.889], [8.676, 1.954, 23.317], [5.864, 5.453, 23.25], [0.616, 1.951, 23.26], [3.104, 3.701, 21.5], [7.273, 6.933, 11.93], [9.084, 8.136, 15.525], [7.336, 7.472, 15.347], [0.621, 9.458, 17.486], [5.221, 0.596, 15.893], [1.948, 2.082, 19.696], [9.99, 2.014, 16.006], [7.315, 1.904, 19.704], [3.412, 4.265, 17.48], [8.092, 10.395, 11.672], [9.798, 9.641, 16.16], [8.623, 3.421, 15.217], [5.509, 6.498, 10.87], [5.068, 4.985, 17.177], [2.317, 2.623, 14.252], [5.063, 3.334, 14.014], [6.609, 7.378, 13.769], [2.946, 0.237, 18.22], [3.524, 2.232, 12.86], [0.92, 4.902, 16.74]]}, "run_times": ["melt and quench of 2 cells with the learned potential PET-MAD, 64 runs (164 atoms): 2,065 to 4,685 s each on 4 vCPUs (AMD EPYC, Intel Xeon).", "r²SCAN relaxation, 128 runs (164 atoms): 97 to 764 s each on 16 vCPUs (AMD EPYC, Intel Xeon).", "HSE06 single point, 4 runs (164 atoms): 404 to 773 s each on 16 vCPUs (AMD EPYC, Intel Xeon)."]}